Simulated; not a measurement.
{"title": "A matched pair for the selective deposition of HfO₂: HfCp(NMe₂)₃, with no inhibitor, on Cu(111) and on aminated cristobalite", "precursor": "HfCp(NMe₂)₃ [(cyclopentadienyl)tris(dimethylamido)hafnium]", "series": ["Selective deposition: each precursor, with no inhibitor, on two surfaces. The first is bare Cu(111), and the second is α-cristobalite SiO₂(101) with 4.9 NH₂ per nm²", "Selective deposition: HfCp(NMe₂)₃ [(cyclopentadienyl)tris(dimethylamido)hafnium], with no inhibitor, on two surfaces. The first is bare Cu(111), and the second is each member in turn"], "method": "Plane-wave PAW DFT, on periodic slabs. Learned potentials quenched any glass and proposed the poses and paths, and r²SCAN+rVV10 refined the lowest, so it gives the structures, bond lengths and charges. The other functionals' energies are single points on those structures, with hybrids only where the slab has a gap. A lower pose or path may exist, and only a few sorts of first reaction were searched.", "known_errors": "Such calculations failed our test of whether they predict a measured selectivity. A kinetic rule, which we fixed beforehand, turned their energies into a call of growth on one surface, on the other, or with no selectivity. It was right for 22 of 50 published cases (44%), where always saying “no selectivity” is right for 25. Of the 25 selective cases it got 6 and had 3 backwards, and it called 9 of the other 25 selective. Where all the functionals agreed it was right for 19 of 38. On 24 further cases it got 11, as does that same guess. This tests the slabs, the energies and that rule together, and says nothing of any one energy's accuracy. The simpler comparisons of rates that are given here weren't tested themselves, and neither they nor the methods' agreement should be read as a forecast of whether or where a film grows. Each surface is one small, ideal patch, which is taken to stay as it is. A rate is that of the most reactive site that was found, however scarce, so a face with few such sites can seem as reactive as one with many. Steps, grain boundaries, dirt, later reactions, the precursor's decomposition in the gas and the growth of nuclei are left out, so a ratio of first steps' rates isn't a film's selectivity. This method's transition states missed our check against measurements: r²SCAN+rVV10 put 18 of 19, mostly of small molecules on silicon and metals, lower against the gas than experiments do, and was off by 0.38 eV on average (76% of their mean size, or 3.7 decades in a rate at 250 °C), and rev-vdW-DF2 by 0.30 eV (59%). A second check judged r²SCAN+rVV10's mean errors by pass marks that we fixed beforehand. Its measurements are mostly of small molecules, and its desorptions mostly of weakly bound ones, near 200 K. The 55 free-energy barriers to desorption from metals were 22% off, mostly too high, which passes, but is no better than guessing one value for all (rev-vdW-DF2 was 30% off, mostly too low, and misses). Without Au and Ag r²SCAN+rVV10's error is 32%, which would miss. The 31 on bare oxides and graphite were 18% off, which passes (rev-vdW-DF2 was 29% off, and misses). The 20 prefactors of desorption were 1.5 decades off, mostly too high, which only just passes, but is no better than guessing one value for all. The 16 free-energy barriers to a first reaction on metals were 26% off, mostly too low, which misses (rev-vdW-DF2 was 26% off, mostly too low, and misses). The 14 free-energy barriers to a layer's decomposition on metals were 51% off, mostly too high, which misses, and is no better than guessing one value for all (rev-vdW-DF2 was 50% off, and misses). The worst was four times too high, in a perfect layer that left its fragments no free site, and 3 more layers gave no value. The 10 chances that a precursor reacts at a collision were 4.2 decades off, too high in 8, which misses, and is no better than guessing one value for all (rev-vdW-DF2 was 4.0 decades off, too high in 8, and misses). About half of those references are our estimates from the dose that saturates a face, whereas the calculation is for its best site. The 12 chances that H₂ or CH₄ reacts at a collision with a metal were 1.6 decades off, too high in 12, which passes (rev-vdW-DF2 was 1.0 decades off, too high in 10, and passes). The 43 full layers' densities were 27% off, which misses. On metals the outcome was right for 42 of 43 molecules that react on heating, and 18 of 27 that leave whole, which misses. Another 5 of its slowest cases hadn't ended. No rate was checked for a precursor of Mo, Ru or Hf, on a native oxide, or for any precursor on a layer. The aminated cristobalite slab isn't in its lowest form. The values here count from the slab as it was prepared, unless they say otherwise. We didn't test whether a state has taken a lower form.", "definitions": "Energies are electronic ones, in eV, with no zero-point term. A binding energy, a top and a reaction energy count from the surface and the molecule apart, and are negative where they lie lower. A reaction's top is its highest saddle, or what stands in for one, and its products may lie higher still. Its barrier is that top above the whole molecule's bound state, as it's given. No barrier was searched between that state and the gas or a path's start, so the desorption barrier is taken as the binding's size. A reaction's values are those of the site where its path was followed, and its product may lie lower at another. A table of the fastest reaction's rates takes each method's own fastest at each temperature. A star marks what is bound to the surface, and ·H a molecule or ligand that has taken up a hydrogen.", "rates": {"about": "Rates are by transition-state theory, from each named method's energies on r²SCAN+rVV10's structures, with a value for each temperature. The spread is the range of the methods' logarithms. rev-vdW-DF2 and optB88-vdW are close kin, so their agreement shows little. Gases are ideal, with their translation, rigid rotation, symmetry number and spin. Calculated vibrations are r²SCAN+rVV10's harmonic ones, of the whole molecule and of the surface's light atoms that it engages. A small imaginary one counts as real, and any under 50 cm⁻¹ is raised to that. Estimated vibrations come from a rule of ours, which turns a gas's rigid motions into soft vibrations and is fitted to calculated ones, so their prefactors are only typical ones. On 919 calculated states, most of them outside that fit, it misses the free energy's thermal part by 12% on average (about 13-fold in a rate at 280 °C), and by far more with bulky ligands, so it's shifted to match a like calculated state where there is one. Every site is taken to cover 0.2 nm², to match the calculated one, to ignore its neighbours and to trap each molecule that strikes it while it's empty. Desorption follows from that by detailed balance. “At once” marks a constant over kT/h, about 10¹³ s⁻¹, where this theory fails and no spread is given. A reaction's rate is how fast an unreacted site is converted for good, if that were its only reaction. A product can fall back until its by-product leaves, or until a further step uses it up, which is assumed to take a second. Only the time that a site spends unreacted is counted, so a rate can exceed that step's. An H atom that splits off an arriving molecule on a metal is assumed not to return. The rate includes the wait for a molecule, so it can't exceed the collisions, and methods that all reach that limit may still differ on the barrier. Tunnelling, other conformers and a weakly bound molecule's free gliding are left out, so the spread isn't the whole error. These are single steps on an ideal face, and not rates of growth.", "celsius": [150, 250, 350], "pressures_Pa": {"precursor": 10}}, "surfaces": {"Cu(111)": {"is": "bare Cu(111)", "work_function_eV": {"r²SCAN+rVV10": 4.93}}, "aminated cristobalite": {"is": "α-cristobalite SiO₂(101) with 4.9 NH₂ per nm²", "note": "Its top sheet keeps the crystal's tilts. In r²SCAN+rVV10 another pattern of tilts is lower, by 9 meV for each NH₂.", "slab's_band_edges_from_the_vacuum_eV": {"r²SCAN+rVV10": {"highest_filled": -5.94, "lowest_empty": -0.5}, "HSE06-D3(BJ)": {"highest_filled": -6.7, "lowest_empty": -0.61}}}}, "precursor_on_the_clean_surfaces": {"Cu(111)": {"cell": "0.88 nm², 64 atoms before the gas, 4×4 k-points and 510 eV", "doubts": ["Some of these results are doubtful; see the notes after them."], "whole_molecule": {"held_by": "3 bonds between its N and the face's Cu and 3 bonds between its Hf and the face's Cu", "shortest_distances_Å": {"its N to the face's Cu": 2.24, "its Hf to the face's Cu": 3.09}, "its_most_stretched_bond": "Hf–N, by 4%", "bader_charge_of_the_bound_molecule_e": 0.0, "binding_energy_eV": {"r²SCAN+rVV10": -1.37, "rev-vdW-DF2": -0.8, "optB88-vdW": -1.01, "spread": "0.57 eV (42%)"}, "vibrations": "calculated", "desorption": {"log10_prefactor_per_second_at_250_C": 21.4, "log10_rate_constant_per_second": {"r²SCAN+rVV10": [5.9, 8.9, 10.8], "rev-vdW-DF2": [12.6, "at once", "at once"], "optB88-vdW": [10.1, 12.3, "at once"], "spread": [6.7, null, null]}}}, "fastest_reaction_by_r²SCAN+rVV10_at_250_C": {"equation": "HfCp(NMe₂)₃ → C₁₁H₂₂HfN₃* + H*, by C–H scission", "doubts": ["Some of these results are doubtful; see the notes after them."], "sort": "scission of one of its C–H bonds", "lengths_at_its_top_Å": {"C–H, parting": 1.83}, "bader_charge_of_the_gas's_atoms_at_its_end_e": 0.03, "barrier_eV": {"r²SCAN+rVV10": 0.72, "rev-vdW-DF2": 0.46, "optB88-vdW": 0.47, "spread": "0.26 eV (36%)"}, "top_eV": {"r²SCAN+rVV10": -0.64, "rev-vdW-DF2": -0.34, "optB88-vdW": -0.53, "spread": "0.30 eV (47%)"}, "reaction_energy_eV": {"r²SCAN+rVV10": -0.87, "rev-vdW-DF2": -0.5, "optB88-vdW": -0.7, "spread": "0.37 eV (43%)"}, "vibrations": "calculated", "log10_prefactor_per_second_at_250_C": 15.0, "notes_on_the_results": {"doubts": ["By r²SCAN+rVV10 at 250 °C its H could return within a second, so its rate holds only if that H is carried off."]}}, "log10_rate_of_the_fastest_reaction_per_site_per_second": {"r²SCAN+rVV10": [4.1, 3.9, 3.3], "rev-vdW-DF2": [2.5, 1.6, 0.9], "optB88-vdW": [4.0, 3.3, 2.5], "spread": [1.6, 2.3, 2.4]}, "other_reactions": [{"equation": "HfCp(NMe₂)₃ → Hf(C₅H₅)(NMe₂)₂* + NMe₂*", "doubts": ["Some of these results are doubtful; see the notes after them."], "r²SCAN+rVV10": {"top_eV": -0.77, "reaction_energy_eV": -1.3}, "notes_on_the_results": {"doubts": ["At 250 °C its product mostly falls back.", "On its path the molecule comes near its periodic image, so the values include that contact."]}}, {"equation": "HfCp(NMe₂)₃ → Hf(NMe₂)₃* + C₅H₅*", "doubts": ["Some of these results are doubtful; see the notes after them."], "r²SCAN+rVV10": {"top_eV": -0.23, "reaction_energy_eV": -1.75}, "notes_on_the_results": {"doubts": ["Another proposed path, which might be lower, came to nothing in DFT.", "On its path the molecule comes near its periodic image, so the values include that contact.", "Its reaction energy is that of a lower form of the product, to which no way was calculated."]}}], "notes_on_the_results": {"doubts": ["The bound molecule comes within 2.3 Å of its periodic image, so its energy includes that contact."]}}, "aminated cristobalite": {"cell": "1.63 nm², 120 atoms before the gas, 1×1 k-points and 540 eV", "whole_molecule": {"held_by": "1 hydrogen bond between its N and the face's H", "shortest_distances_Å": {"its N to the face's H": 2.22}, "bader_charge_of_the_bound_molecule_e": 0.02, "binding_energy_eV": {"r²SCAN+rVV10": -0.91, "rev-vdW-DF2": -0.77, "optB88-vdW": -1.08, "HSE06-D3(BJ)": -0.95, "ωB97M-V": -0.98, "spread": "0.31 eV (34%)"}, "vibrations": "calculated", "desorption": {"log10_prefactor_per_second_at_250_C": 18.8, "log10_rate_constant_per_second": {"r²SCAN+rVV10": [9.4, 11.2, 12.4], "rev-vdW-DF2": [11.1, 12.6, "at once"], "optB88-vdW": [7.3, 9.5, 11.0], "HSE06-D3(BJ)": [8.9, 10.8, 12.1], "ωB97M-V": [8.6, 10.6, 11.9], "spread": [3.8, 3.1, null]}}}, "fastest_reaction_by_r²SCAN+rVV10_at_250_C": {"equation": "N–H* + HfCp(NMe₂)₃ → N–Hf(C₅H₅)(NMe₂)₂* + HNMe₂", "sort": "exchange of its NMe₂ with the face's N–H", "lengths_at_its_top_Å": {"N–H, parting": 1.25, "H–N, forming": 1.36, "Hf–N, forming": 2.47}, "barrier_eV": {"r²SCAN+rVV10": 0.55, "rev-vdW-DF2": 0.61, "optB88-vdW": 0.62, "HSE06-D3(BJ)": 0.58, "ωB97M-V": 0.62, "spread": "0.07 eV (13%)"}, "top_eV": {"r²SCAN+rVV10": -0.36, "rev-vdW-DF2": -0.16, "optB88-vdW": -0.47, "HSE06-D3(BJ)": -0.37, "ωB97M-V": -0.36, "spread": "0.31 eV (86%)"}, "reaction_energy_with_the_by_product_in_the_gas_eV": {"r²SCAN+rVV10": -0.64, "rev-vdW-DF2": -0.51, "optB88-vdW": -0.73, "HSE06-D3(BJ)": -0.77, "ωB97M-V": -0.73, "spread": "0.26 eV (41%)"}, "the_same_with_the_product_settled_to_a_lower_form_which_the_rates_do_not_use_eV": {"r²SCAN+rVV10": -0.74, "rev-vdW-DF2": -0.63, "optB88-vdW": -0.86, "HSE06-D3(BJ)": -0.9, "ωB97M-V": -0.84, "spread": "0.27 eV (36%)"}, "desorption_barrier_of_the_by_product_eV": {"r²SCAN+rVV10": 0.26, "rev-vdW-DF2": 0.13, "optB88-vdW": 0.26, "HSE06-D3(BJ)": 0.15, "ωB97M-V": 0.34, "spread": "0.21 eV (81%)"}, "vibrations": "calculated", "log10_prefactor_per_second_at_250_C": 10.8}, "log10_rate_of_the_fastest_reaction_per_site_per_second": {"r²SCAN+rVV10": [0.3, -0.6, -1.2], "rev-vdW-DF2": [-2.1, -2.5, -2.8], "optB88-vdW": [1.5, 0.4, -0.3], "HSE06-D3(BJ)": [0.3, -0.6, -1.1], "ωB97M-V": [0.2, -0.7, -1.2], "spread": [3.6, 2.9, 2.5]}, "other_reactions": [{"equation": "N–H* + HfCp(NMe₂)₃ → N–Hf(NMe₂)₃* + CpH", "doubts": ["Some of these results are doubtful; see the notes after them."], "r²SCAN+rVV10": {"top_eV": 0.79, "reaction_energy_with_the_by_product_in_the_gas_eV": 0.18}, "notes_on_the_results": {"doubts": ["A stretch of its way has no located saddle, and a higher one may lie there.", "A path with a saddle 0.20 eV lower was passed over, for its poorer product or its other stages."]}}]}}, "comparison": {"about": "These are calculated steps on ideal slabs, and no forecast of whether or where a film grows, even where the methods agree. A rule that we built on such steps called 22 of 50 published cases of selective deposition rightly (44%), where always saying “no selectivity” gets 25. What follows comes from the same states as the rates above. The precursor's uptake is how often an empty site gains it for at least a second. Where the bound molecule stays that long, every collision is assumed to count, less any that a calculated saddle before that state turns back. Otherwise it's the collisions times the chance of its likeliest reaction that leaves its central atom there. It has a range where a product can fall back or carry that atom off, or where the whole molecule, if it ignored its neighbours, would fill most sites but leaves within a second, as the further step that uses that state up takes a second or no time. Where r²SCAN+rVV10 has a by-product leave within that second, its calculated exit is the further step, and gives no range.", "log10_of_the_precursor's_uptake_on_Cu(111)_over_that_on_aminated cristobalite": {"r²SCAN+rVV10": [3.9, 4.5, 4.4], "rev-vdW-DF2": [4.7, 4.1, 3.7], "optB88-vdW": [2.6, 2.9, 2.8], "spread": [2.1, 1.6, 1.6]}, "at_250_C": "By r²SCAN+rVV10, on Cu(111) the precursor is taken up by reacting (HfCp(NMe₂)₃ → C₁₁H₂₂HfN₃* + H*, by C–H scission), at about 10^4 s⁻¹. On Cu(111) that holds only if the H that it loses doesn't return, which is unlikely unless it reacts further, as the step is uphill in free energy even with that H gone as H₂. On aminated cristobalite the precursor is taken up by reacting (N–H* + HfCp(NMe₂)₃ → N–Hf(C₅H₅)(NMe₂)₂* + HNMe₂), at about 10^-1 s⁻¹. Its calculated uptake is at least tenfold faster on Cu(111) by all 3 methods. It's over 1 s⁻¹ on both by optB88-vdW."}, "run_times": {"about": "Measured hours of all the calculations that this pair draws on, most of which other records share. A card is a GPU.", "programs": ["dft", "dft", "PET-MAD-S 1.6.0", "dft-python", "simple-dftd3 1.7"], "r²SCAN+rVV10": {"core_hours": 1033.68}, "rev-vdW-DF2": {"core_hours": 48.08}, "optB88-vdW": {"core_hours": 44.11}, "HSE06-D3(BJ)": {"core_hours": 16.93}, "ωB97M-V": {"core_hours": 103.95, "card_hours": 0.01}, "searches, and other runs": {"core_hours": 248.43, "card_hours": 0.06}}}